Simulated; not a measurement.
{"formula": "Zr4AlC2", "space_group": "Cmcm", "property": "relaxed structure and formation energy", "method": {"name": "r²SCAN", "program": "dft", "known_error": "On alloys and other crystals with few anions or none in our tests, it missed measured formation enthalpies by 0.05 eV per atom and volumes by 1.5% on average. Its competing phases and elements may have used any of our builds. Put on one zero, their energies agreed within 0.13 meV per atom in nine of ten, but about one magnetic run in fifty ended in another state."}, "notes": ["A learned potential took the relaxation's first steps, and DFT finished it. No distortion of lower symmetry was looked for, except any that an order of spins or orbitals brings, so the crystal may be unstable against one.", "The hull is built from a list of measured and predicted phases of these elements, in the same method. Most of those were relaxed by a learned potential and then loosely by DFT, which in a few left the potential's cell as it was.", "In our tests the cohesive energies of 22 transition metals missed by 0.4 eV per atom on average, and a compound carries its elements' errors in proportion.", "The states at the Fermi level are averaged over about 0.1 eV.", "A label such as Zr1 counts that element's sites, in the structure's order.", "The formation energy is relative to ω-Zr (lower in r²SCAN than its usual form), fcc Al and graphite.", "Our list of phases has no other structure of this formula, so none was compared."], "values": {"formation_energy_eV_per_atom": -0.73, "energy_above_hull_meV_per_atom": 62, "cohesive_energy_eV_per_atom": 6.67, "band_gap_eV": 0.0, "states_at_fermi_level_per_eV_per_atom": 0.45, "unenhanced_sommerfeld_coefficient_mJ_per_K2_per_mol_of_atoms": 1.07, "density_g_per_cm3": 5.89, "volume_Å3_per_atom": 16.74, "magnetic_order": "none", "dimensions_of_bonding": 3, "is_polar": false, "nearest_neighbours_Å": {"Zr–C": 2.29, "Zr–Al": 2.76}, "neighbours": {"Zr1": "4 C at 2.42 Å, 12 Zr at 3.24 to 3.57 Å and 2 Al at 3.25 Å", "Zr2": "2 C at 2.37 Å (149° apart), 2 Al at 2.76 Å and 10 Zr (4 at 3.20, 2 at 3.42 and 4 at 3.57 Å) [1 more Al at 3.54 Å]", "Zr3": "3 C (2 at 2.29 and 1 at 2.30 Å), 2 Al at 2.85 Å and 10 Zr at 3.06 to 3.47 Å", "Al": "8 Zr (2 at 2.76, 4 at 2.85 and 2 at 3.25 Å)", "C": "6 Zr at 2.29 to 2.42 Å [CZr₆ octahedron, angles 83 to 97°]"}, "shortest_distances_of_other_pairs_Å": {"Al–Al": 3.42}, "lowest_mixture_of_other_formulas": [{"formula": "Zr6C5", "space_group": "C2/m", "share_of_atoms": 0.349, "formation_energy_eV_per_atom": -0.975, "structure_is_from": "Alexandria"}, {"formula": "Zr4Al3", "space_group": "P6/mmm", "share_of_atoms": 0.333, "formation_energy_eV_per_atom": -0.512, "structure_is_from": "the Materials Project"}, {"formula": "Zr3C2", "space_group": "Fddd", "share_of_atoms": 0.318, "formation_energy_eV_per_atom": -0.885, "structure_is_from": "OQMD"}], "energy_above_that_mixture_meV_per_atom": 62}, "structure": {"cell": {"a": 3.425, "b": 11.425, "c": 11.982}, "sites": [["Zr", "4a", 0, 0, 0], ["Zr", "4c", 0, 0.4199, 0.25], ["Zr", "8f", 0, 0.261, 0.6051], ["Al", "4c", 0, 0.1098, 0.25], ["C", "8f", 0, 0.3637, 0.0598]], "relaxed_in": "r²SCAN", "before_relaxation": {"source": "a calculated one from the Alexandria database", "space_group": "Cmcm", "cell": {"a": 3.43, "b": 11.462, "c": 12.014}, "sites": [["Zr", "4a", 0, 0, 0], ["Zr", "4c", 0, 0.4199, 0.25], ["Zr", "8f", 0, 0.2611, 0.605], ["Al", "4c", 0, 0.1096, 0.25], ["C", "8f", 0, 0.3641, 0.0601]]}}, "notes_on_the_results": {"notes": ["Through its 4 C, Zr1 shares edges with 4 Zr, and corners with 12 Zr (Zr–C–Zr 94 to 176°). Through its 2 C, Zr2 shares corners with 10 Zr (Zr–C–Zr 87 to 165°). Through its 3 C, Zr3 shares edges with 3 Zr, and corners with 9 Zr (Zr–C–Zr 87 to 176°). That count leaves out Al.", "No lower state came from starting with parallel spins."]}, "run_times": {"relaxation_and_ground_state": ["The learned potential PET-MAD, first guess at the structure, which DFT may not use (14 atoms): 13 s on 4 vCPUs (AMD EPYC).", "r²SCAN single point, 2 runs (14 atoms): 13 s (180 k-points, light settings) and 17 s (48 k-points, spin-polarised) on 4 vCPUs (AMD EPYC).", "r²SCAN single point, 3 runs (14 atoms): from 8 s (180 k-points, spin-polarised, light settings) to 11 s (450 k-points) on 16 vCPUs (AMD EPYC), summing to 28 s.", "r²SCAN relaxation, 2 runs (14 atoms): 14 s (192 k-points, 5 steps) and 20 s (450 k-points, 4 steps) on 16 vCPUs (AMD EPYC).", "r²SCAN single point with band energies (14 atoms, 192 k-points, bands at 198 k-points): 16 s on 16 vCPUs (AMD EPYC).", "Together these used 24 vCPU-minutes."]}}